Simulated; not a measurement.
{"formula": "CsPuCl5", "space_group": "C2/c", "property": "refractive index and optical absorption", "method": {"name": "r²SCAN+rVV10 by independent particles, moved to HSE06's gap, without excitons, local fields, phonons or spin–orbit coupling", "program": "dft", "known_error": "We have no test on magnets, and in our tests on 54 other crystals with direct gaps over 1.2 eV, it missed the refractive index measured below the gap by 3% on average."}, "notes": ["Spin–orbit coupling, which is left out, splits a partly filled f shell, and may change the gap and this spectrum markedly.", "The onsets share the error of HSE06's gap. We have no test on such magnets, and in our tests on four magnetic dioxides of actinides HSE06 missed the measured gap by 0.3 eV on average.", "The remaining notes are on the crystal's structure and ground state.", "A partly filled 5f shell has several states in r²SCAN, and a calculation can end in one that is up to 0.1 eV per atom above the lowest, with another gap and another ranking of the magnetic orders.", "r²SCAN puts the filled 5f levels of plutonium too high and the empty ones too low, so the real gap may be much wider than r²SCAN's, as it was by 1.5 to 2 eV in our tests of three dioxides.", "r²SCAN+rVV10 can choose the wrong magnetic order, or give one to a crystal that really has none."], "caution": "Some of these results are doubtful; see the notes after them.", "structure": {"cell": {"a": 12.108, "b": 7.443, "c": 10.986, "beta": 116.4}, "sites": [["Cs", "4e", 0, 0.4987, 0.25], ["Pu", "4a", 0, 0, 0], ["Cl", "4e", 0, 0.005, 0.25], ["Cl", "8f", 0.1442, 0.2701, 0.0645], ["Cl", "8f", 0.1711, 0.2321, 0.5935]], "relaxed_in": "r²SCAN+rVV10", "starting_structure": "a calculated one from the Alexandria database"}, "values": {"refractive_index_at_long_wavelengths": 1.8, "electronic_permittivity": 3.25, "refractive_index_at_589_nm": 1.86, "refractive_index_at_589_nm_by_polarisation": {"at 21° from c": 1.82, "at 48° from a": 1.84, "along b": 1.92}, "birefringence_at_long_wavelengths": 0.098, "birefringence_at_589_nm": 0.1, "abbe_number": null, "onset_of_direct_absorption_at_1_per_μm_eV": 2.69, "onset_above_band_gap_eV": 0.21, "onset_of_direct_absorption_at_10_per_μm_eV": 4.11, "direct_absorption_at_589_nm_per_μm": 0, "efficiency_of_an_ideal_solar_cell_0.5_μm_thick_by_direct_absorption_percent": 8.1}, "ground_state": {"method": "r²SCAN+rVV10", "program": "dft", "energy_above_hull_meV_per_atom": 59, "magnetic_order": "ferromagnetic", "kind_of_order_is_decided_in_this_method": false}, "notes_on_the_results": {"notes": ["Every transition is moved up by 1.55 eV, which makes the least direct gap 2.52 eV, as in HSE06. The band gap in HSE06 is 2.48 eV, and without phonons nothing is absorbed between the two.", "The transition across r²SCAN+rVV10's least direct gap, at Γ, is forbidden or nearly so: its Kane energy 2|p|²/m is under 0.01 eV. No transition at that point up to 3.0 eV higher has a mean Kane energy of 1 eV.", "Some polarisation reaches 1 per μm at 2.66 eV, and at 3.04 eV all of them do, a spread of 0.37 eV. The first polarisation lies along c and the last nearly perpendicular to the bc plane, 86° apart.", "Up to 10 eV, the mean ε₂, smoothed by 0.1 eV, has 5 peaks, of which the lowest in energy and the most prominent are 0.53 at 3.1 eV, 2.1 at 6.3 eV, 2.5 at 7.1 eV and 2.2 at 8.8 eV.", "The mean index rises by 0.0741 from 656 to 486 nm, for an Abbe number of 11.6, which doesn't count, since the crystal absorbs at or near those wavelengths.", "Sunlight (AM1.5G) offers 6.5 mA/cm² above the band gap of 2.48 eV, of which a film 500 nm thick on a mirror, with no reflection at its front, absorbs 4.1. With only the radiative loss of a perfect absorber with that gap, a film's efficiency would be 8.1%. That is as uncertain as the absorption near the edge.", "The shift exceeds the gap that it corrects, so the strength of the absorption near the edge is uncertain. Where that absorption is strong, the index is uncertain too, even at long wavelengths. In a magnet one shift for all transitions is crude, and those within an ion's own shell, which colour many such crystals, are missing. With Pu, spin–orbit coupling could lower the edge by anything from almost nothing to about 1.2 eV, and no value from this spectrum is corrected for that. If p, d or f levels of Pu form a band edge, spin–orbit coupling mixes them, which can brighten a weak or forbidden transition, though not one that parity forbids, and can shrink the spread between polarisations. r²SCAN+rVV10 misplaces the f levels of Pu, so the transitions from or to them are unreliable.", "The remaining notes are on the crystal's structure and ground state.", "The crystal's relaxation moved far from the starting structure.", "The ground state's moments on plutonium are the spins alone, without the orbital moments that spin–orbit coupling brings. The real moments on plutonium, and their order, may be quite different, or they may vanish.", "The magnetic order is undecided, since the lowest states are too close to rank with confidence.", "The gap depends on the order: in r²SCAN+rVV10 and on the same k-points, another state, with opposed spins and no net moment, has a gap that is 0.06 eV wider."]}, "run_times": {"this_property": ["HSE06 single point with band energies, 2 runs (14 atoms, 18 k-points, bands at 5 k-points, spin-polarised): 12 to 15 min each on 16 vCPUs (Intel Xeon).", "PBEsol+U single point, 2 runs (14 atoms, 9 k-points, spin-polarised): 20 s to 2.1 min each on 4 vCPUs (Intel Xeon).", "PBEsol+U search for the lowest filling of the orbitals (14 atoms, 9 k-points, spin-polarised, light settings): 3.5 min on 4 vCPUs (Intel Xeon).", "r²SCAN+rVV10 single point with independent-particle optics, 2 runs (14 atoms, 96 k-points, spin-polarised): 5.0 min (1 k-point for the optics, 47 empty bands) and 19 min (101 empty bands, k·p interpolation between the k-points) on 16 vCPUs (Intel Xeon).", "Together these used 14 vCPU-hours."]}}